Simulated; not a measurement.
{"formula": "CrTiSnO6", "space_group": "P4_2nm", "property": "orbital make-up of the electronic states", "method": {"name": "r²SCAN+U (U = 1 eV on Cr and 1.4 eV on Ti), with Löwdin's projections of the states", "program": "our DFT code", "known_error": "In our tests on eleven compounds of Cr to Ni, VASP's U, which acts on other orbitals than our DFT code's, gave the d states 1 to 9 points more of the valence edge, in one made the lowest empty state another band's, and moved the d states' centre up by up to 0.4 eV and the anion's p down by up to 0.6 in the five where those were compared, while another choice of orbitals often changes a share by 10 to 60% of itself."}, "notes": ["Our DFT code projects the states on free atoms' orbitals, made orthogonal by Löwdin's method, and our own script averages over energy, so counts and shares are approximate.", "A shell's centre is the mean energy of the middle 80% of its filled states, over all its element's atoms, and its marks are the means around their 10% and 90% points. Its count includes its share of the bonds, so a formally empty shell has one too.", "What a shell has below the lowest energy that is counted, as in the 2s bands of N, O and F, is left out, so its count can be short.", "Energies are from the valence-band top, and states are counted down to −12 eV, or −17 for Sn 5s. A shell may have gaps between its marks, so its centre is a mean and needn't be a level. Weight in a distant band can pull a mark far out, and the centre too.", "The U lowers the filled states of the shell that it acts on and raises the empty ones, so these figures depend on its size.", "The shares of the highest filled and the lowest empty state are means over any states that are degenerate with them. Those within 0.3 eV can differ, since a flatter band nearby can outweigh that state.", "The rest of the states lies in shells that aren't named, such as most elements' outer s, or in no orbital, as between the atoms. Most metals' empty p shells aren't projected on, so their neighbours' counts and shares take in part of that weight.", "These states are calculated without spin–orbit coupling, which would split Sn 5p.", "The remaining notes are on the crystal's structure and ground state.", "r²SCAN+U can choose the wrong magnetic order, or give one to a crystal that really has none."], "caution": "The crystal's structure or ground state is in some doubt; see the notes after the results.", "structure": {"cell": {"a": 4.584, "c": 9.134}, "sites": [["Cr", "2a", 0, 0, 0], ["Ti", "2a", 0, 0, 0.3295], ["Sn", "2a", 0, 0, 0.6675], ["O", "4c", 0.1868, 0.1868, 0.166], ["O", "4c", 0.1991, 0.1991, 0.8433], ["O", "4c", 0.2078, 0.2078, 0.4952]], "relaxed_in": "r²SCAN+U (U = 1 eV on Cr and 1.4 eV on Ti)", "starting_structure": "a calculated one from the Alexandria database"}, "values": {"filled_shells": {"Cr 3d": {"electrons_per_atom": 3.9, "centre_eV": -3.13, "lower_mark_eV": -5.5, "upper_mark_eV": -0.6}, "Ti 3d": {"electrons_per_atom": 1.8, "centre_eV": -3.78, "lower_mark_eV": -5.8, "upper_mark_eV": -1.8}, "Sn 5s": {"electrons_per_atom": 0.6, "centre_eV": -7.0, "lower_mark_eV": -7.6, "upper_mark_eV": -3.6}, "Sn 5p": {"electrons_per_atom": 0.8, "centre_eV": -4.65, "lower_mark_eV": -5.9, "upper_mark_eV": -2.1}, "O 2p": {"electrons_per_atom": 4.9, "centre_eV": -3.04, "lower_mark_eV": -5.6, "upper_mark_eV": -1.0}}, "shares_within_0.3_eV_of_the_valence_band_top_percent": {"O 2p": 58, "Cr 3d": 37, "Ti 3d": 2, "the rest": 3}, "shares_within_0.3_eV_of_the_conduction_band_bottom_percent": {"Cr 3d": 58, "O 2p": 34, "Ti 3d": 4, "Sn 5p": 1, "the rest": 3}, "shares_of_the_highest_filled_state_percent": {"O 2p": 57, "Cr 3d": 39, "Ti 3d": 1, "the rest": 2}, "shares_of_the_lowest_empty_state_percent": {"Cr 3d": 57, "O 2p": 34, "Ti 3d": 5, "the rest": 4}, "other_spins_edge_below_the_valence_band_top_eV": 0.24, "other_spins_edge_above_the_conduction_band_bottom_eV": 1.69, "top_and_bottom_have_opposite_spins": false}, "ground_state": {"method": "r²SCAN+U", "program": "our DFT code", "energy_above_hull_meV_per_atom": 67, "magnetic_order": "ferromagnetic", "kind_of_order_is_decided_in_this_method": false}, "notes_on_the_results": {"notes": ["The remaining notes are on the crystal's structure and ground state.", "The magnetic order is undecided, since the lowest states are too close to rank with confidence.", "The gap depends on the order: in r²SCAN+U and on the same k-points, another state, with opposed spins and no net moment, has a gap that is 0.28 eV wider.", "The electrons with a U may settle in several states, and this is the lowest that a search found in this cell.", "In our tests on oxides of tetravalent or pentavalent Cr, so narrow a gap in r²SCAN with a U was typically a quarter of HSE06's. So it may be several times too narrow, though the only one that we could set against measurement was too wide."]}, "run_times": {"this_property": ["Our DFT code, r²SCAN+U single point with density of states (18 atoms, 196 k-points, 864-point k-mesh for the density of states, spin-polarised): 56 s on 16 vCPUs (AMD EPYC)."]}}